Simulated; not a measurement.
{"material": "Al0.67Sc0.33N with Zn on 12.5% of the cation sites and compensating vacancies on 4.17% of the N sites, stress-free", "series": ["Wurtzites with 6 Zn on cation sites and 2 anion vacancies, in a cell of 48 formula units, stress-free: the host changes", "Al0.67Sc0.33N with 6 X on cation sites and 2 anion vacancies, in a cell of 48 formula units, stress-free: the element X changes", "Al0.67Sc0.33N with 3n Zn on cation sites and n anion vacancies, in a cell of 48 formula units, stress-free: the number n changes"], "method": "Plane-wave PAW DFT in our DFT code, with static nuclei, in a neutral periodic cell of 48 formula units, Al26Sc16Zn6N46. Structures were searched with the learned potential PET-MAD, which also proposed the steps, and relaxed on r²SCAN+rVV10's forces at the k-point (¼, ¼, ¼). Values in r²SCAN, PBEsol and LDA are each relaxed again in that functional, on its own lattice, and HSE06's are single points on the r²SCAN+rVV10 structures. Energies, gaps and charges are taken on four k-points that include Γ, after a search for lower electronic states, which also tries spin in the main method, and in the others if the gap is narrow. A gap is between the last filled and the first empty level there, a defect's included. The smooth cutoff is centred at 570 eV, or 510 eV in HSE06. The cell's size and c/a are free, and it keeps its hexagonal or cubic shape. The cations are in one fixed quasi-random arrangement. Coordinations are Hoppe's effective ones, with their weighted bond lengths. PET-MAD tried each compensating vacancy or guest anion on each site in turn, separately in each stress-free phase. The layered structure is the wurtzite's own cell, relaxed with each column's mean buckling held at zero, so it needn't be a minimum. Rock salt and zinc blende have a quasi-random arrangement of their own. Two cells' levels are lined up by the mean electrostatic potential at their N atoms. There is no vibrational, surface or interface energy.", "known_errors": ["The checks against measurements give mean differences, for r²SCAN+rVV10 unless another method is named. Our marks were set beforehand. A value's is in brackets, and changes between compositions or stresses have to be within 50% of their size, with 80% going the right way.", "The lattice constant a, against AlScN and GaScN films: 0.8% off on 13 values (mark 1%); the changes are 31% off; 9 of 9 go the right way. This met our marks.", "The ratio c/a, against AlScN, AlBN, GaScN and ZnMgO films: 0.9% off on 20 values (mark 1.5%); the changes are 33% off; 12 of 12 go the right way. This met our marks.", "The HSE06 gap, against AlScN, AlBN, AlYN and ZnMgO films: 12% off on 13 values (mark 10%); the changes are 39% off; 7 of 8 go the right way. This missed our marks.", "The dopant's share past which rock salt is lower than wurtzite, against where it first appears in films: 33% off on 4 values (mark 25%). This missed our marks. It's 49% against 35 to 40% in AlScN, 37% against 58% in ZnMgO, and 19% against 30% in AlCrN.", "Other dopants weren't checked, nor the effects of vacancies or strain.", "VASP's r²SCAN+rVV10 differs by 1% on 7 energies (of 339 meV per formula unit on average).", "In undoped crystals, on 33 energies (of 350 meV per formula unit on average), the differences from the RPA are 3% for r²SCAN+rVV10, 5% for r²SCAN, 9% for PBEsol, 6% for LDA and 4% for HSE06.", "A doped cell's stress-free phases are searched twice, the second time harder. So a lower form may remain.", "Another quasi-random arrangement of the dopants changed 36 energies between phases by 5% on average, and 27 meV per formula unit at most."], "energy_over_the_wurtzite_phase_meV_per_formula_unit": {"layered hexagonal (held flat)": {"r²SCAN+rVV10": 42.1, "r²SCAN": 52.2, "PBEsol": 18.3, "LDA": 9.7, "HSE06": 44.6, "methods_agree_on_the_sign": "yes"}, "rock salt": {"r²SCAN+rVV10": 72.4, "r²SCAN": 116.8, "PBEsol": 17.5, "LDA": -4.7, "HSE06": 91.2, "methods_agree_on_the_sign": "no"}, "zinc blende": {"r²SCAN+rVV10": 106.9, "r²SCAN": 105.3, "PBEsol": 100.5, "LDA": 105.4, "HSE06": 114.6, "methods_agree_on_the_sign": "yes"}}, "lowest_of_these": {"r²SCAN+rVV10": "wurtzite", "r²SCAN": "wurtzite", "PBEsol": "wurtzite", "LDA": "rock salt", "HSE06": "wurtzite"}, "changes": {"from": "AlN with Sc on 33.3% of the cation sites, stress-free", "the layered hexagonal (held flat) phase's energy over the wurtzite phase's, in meV per formula unit": {"r²SCAN+rVV10": -33.5, "r²SCAN": -34.1, "PBEsol": -22.4, "LDA": -21.3, "HSE06": -29.5, "methods_agree_on_the_sign": "yes"}, "the rock salt phase's energy over the wurtzite phase's, in meV per formula unit": {"r²SCAN+rVV10": -29.5, "r²SCAN": -30.6, "PBEsol": -8.9, "LDA": -8.0, "HSE06": -17.8, "methods_agree_on_the_sign": "yes"}, "the zinc blende phase's energy over the wurtzite phase's, in meV per formula unit": {"r²SCAN+rVV10": 3.3, "r²SCAN": 3.2, "PBEsol": 1.6, "LDA": 2.2, "HSE06": 7.7, "methods_agree_on_the_sign": "too close to tell"}, "the wurtzite phase's gap, in eV": {"r²SCAN+rVV10": -2.41, "r²SCAN": -2.36, "PBEsol": -2.09, "LDA": -2.06, "HSE06": -2.59, "methods_agree_on_the_sign": "yes"}, "the wurtzite phase's last filled and first empty levels, in eV": {"HSE06": [0.67, -1.92]}}, "phases": {"wurtzite": {"search": "PET-MAD relaxed 171 starts, of which 161 kept this phase, and r²SCAN+rVV10 refined 15.", "r²SCAN+rVV10": {"a_A": 3.311, "c_A": 4.945, "c_over_a": 1.494, "mean_u": 0.4097, "least_and_most_buckling_of_a_column_A": [-0.01, 0.65], "volume_per_cation_site_A3": 23.47, "by_element": {"Al": {"coordination": 3.9, "bond_A": 1.898, "bader_charge_e": 2.49}, "Sc": {"coordination": 4.0, "bond_A": 2.091, "bader_charge_e": 1.88}, "Zn": {"coordination": 3.1, "bond_A": 1.974, "bader_charge_e": 1.0}, "N": {"coordination": 3.8, "bond_A": 1.952, "bader_charge_e": -2.19}}}, "r²SCAN": {"a_A": 3.314, "c_A": 4.966}, "PBEsol": {"a_A": 3.316, "c_A": 4.924}, "LDA": {"a_A": 3.291, "c_A": 4.867}, "gap_eV": {"r²SCAN+rVV10": 1.29, "r²SCAN": 1.39, "PBEsol": 1.1, "LDA": 1.08, "HSE06": 1.99}, "lowest_sites_found": [{"what": "anion vacancy", "bonded_sites": ["Al", "Sc", "Zn", "Zn"], "nearest_dopant_A": 1.9, "nearest_vacancy_A": 3.3}, {"what": "anion vacancy", "bonded_sites": ["Al", "Al", "Zn", "Zn"], "nearest_dopant_A": 2.0, "nearest_vacancy_A": 3.3}]}, "layered hexagonal (held flat)": {"r²SCAN+rVV10": {"a_A": 3.464, "c_A": 4.293, "c_over_a": 1.239, "mean_u": 0.5, "least_and_most_buckling_of_a_column_A": [0.0, 0.0], "volume_per_cation_site_A3": 22.31, "by_element": {"Al": {"coordination": 4.4, "bond_A": 1.961, "bader_charge_e": 2.5}, "Sc": {"coordination": 4.7, "bond_A": 2.114, "bader_charge_e": 1.88}, "Zn": {"coordination": 3.9, "bond_A": 2.057, "bader_charge_e": 1.04}, "N": {"coordination": 4.4, "bond_A": 2.012, "bader_charge_e": -2.2}}}, "r²SCAN": {"a_A": 3.47, "c_A": 4.3}, "PBEsol": {"a_A": 3.468, "c_A": 4.28}, "LDA": {"a_A": 3.439, "c_A": 4.239}, "gap_eV": {"r²SCAN+rVV10": 0.83, "r²SCAN": 0.9, "PBEsol": 0.58, "LDA": 0.57, "HSE06": 1.52}, "last_filled_and_first_empty_levels'_shifts_from_the_wurtzite_phase_eV": {"HSE06": [0.66, 0.19]}}, "rock salt": {"search": "PET-MAD relaxed 171 starts, of which 171 kept this phase, and r²SCAN+rVV10 refined 12.", "r²SCAN+rVV10": {"a_A": 4.252, "volume_per_cation_site_A3": 19.22, "by_element": {"Al": {"coordination": 5.5, "bond_A": 2.053, "bader_charge_e": 2.51}, "Sc": {"coordination": 5.8, "bond_A": 2.172, "bader_charge_e": 1.89}, "Zn": {"coordination": 4.9, "bond_A": 2.125, "bader_charge_e": 1.08}, "N": {"coordination": 5.6, "bond_A": 2.095, "bader_charge_e": -2.22}}}, "r²SCAN": {"a_A": 4.26}, "PBEsol": {"a_A": 4.249}, "LDA": {"a_A": 4.211}, "gap_eV": {"r²SCAN+rVV10": 1.23, "r²SCAN": 1.3, "PBEsol": 0.89, "LDA": 0.92, "HSE06": 1.91}, "last_filled_and_first_empty_levels'_shifts_from_the_wurtzite_phase_eV": {"HSE06": [0.69, 0.61]}, "lowest_sites_found": [{"what": "anion vacancy", "bonded_sites": ["Al", "Al", "Al", "Al", "Zn", "Zn"], "nearest_dopant_A": 2.1, "nearest_vacancy_A": 3.0}, {"what": "anion vacancy", "bonded_sites": ["Al", "Al", "Sc", "Zn", "Zn", "Zn"], "nearest_dopant_A": 2.1, "nearest_vacancy_A": 3.0}]}, "zinc blende": {"search": "PET-MAD relaxed 171 starts, of which 171 kept this phase, and r²SCAN+rVV10 refined 10.", "r²SCAN+rVV10": {"a_A": 4.561, "volume_per_cation_site_A3": 23.72, "by_element": {"Al": {"coordination": 3.9, "bond_A": 1.906, "bader_charge_e": 2.48}, "Sc": {"coordination": 3.8, "bond_A": 2.07, "bader_charge_e": 1.86}, "Zn": {"coordination": 3.2, "bond_A": 1.963, "bader_charge_e": 0.94}, "N": {"coordination": 3.8, "bond_A": 1.953, "bader_charge_e": -2.17}}}, "r²SCAN": {"a_A": 4.571}, "PBEsol": {"a_A": 4.562}, "LDA": {"a_A": 4.521}, "gap_eV": {"r²SCAN+rVV10": 0.79, "r²SCAN": 0.83, "PBEsol": 0.65, "LDA": 0.65, "HSE06": 1.41}, "last_filled_and_first_empty_levels'_shifts_from_the_wurtzite_phase_eV": {"HSE06": [-0.2, -0.79]}, "lowest_sites_found": [{"what": "anion vacancy", "bonded_sites": ["Sc", "Sc", "Zn", "Zn"], "nearest_dopant_A": 2.0, "nearest_vacancy_A": 3.2}, {"what": "anion vacancy", "bonded_sites": ["Al", "Zn", "Zn", "Zn"], "nearest_dopant_A": 2.0, "nearest_vacancy_A": 3.2}]}}, "r²SCAN+rVV10_structure_of_the_wurtzite_phase": {"cell_A": [[9.932, 0.0, 0.0], [0.0, 11.469, 0.0], [0.0, 0.0, 9.89]], "fractional_positions": {"Al": "0.0014 0.0048 0.0078; 0.1646 0.2400 0.0128; 0.9939 0.1552 0.2575; 0.9925 0.0049 0.5024; 0.9597 0.1465 0.7690; 0.1589 0.9248 0.2560; 0.9873 0.4964 0.4443; 0.9938 0.6889 0.7204; 0.1643 0.9262 0.7535; 0.3371 0.1643 0.2686; 0.5065 0.4058 0.2707; 0.5147 0.2466 0.5046; 0.3524 0.5016 0.0304; 0.5028 0.7508 0.0018; 0.5110 0.9188 0.2589; 0.5170 0.7498 0.5040; 0.5073 0.9130 0.7475; 0.8326 0.2402 0.0088; 0.6667 0.1578 0.2608; 0.6745 0.9981 0.5039; 0.8320 0.2474 0.5049; 0.6703 0.1605 0.7507; 0.8354 0.9213 0.2577; 0.6789 0.5013 0.5045; 0.6713 0.6709 0.7556; 0.8339 0.9224 0.7480", "Sc": "0.1663 0.4072 0.2381; 0.9922 0.5003 0.0123; 0.1625 0.7516 0.9884; 0.1545 0.7519 0.4951; 0.3327 0.0029 0.0002; 0.4981 0.2537 0.9964; 0.3374 0.9907 0.4846; 0.3352 0.1652 0.7200; 0.5085 0.4213 0.7366; 0.3402 0.6774 0.2473; 0.3289 0.4965 0.4836; 0.3387 0.6745 0.7412; 0.6699 0.9982 0.9967; 0.8175 0.4034 0.2379; 0.8372 0.7547 0.9718; 0.6734 0.6679 0.2406", "Zn": "0.1547 0.2469 0.4685; 0.2115 0.4415 0.8165; 0.9936 0.6842 0.2337; 0.8025 0.3992 0.7743; 0.6595 0.5007 0.0036; 0.8243 0.7515 0.5075", "N": "0.9984 0.0004 0.1972; 0.1660 0.2236 0.2049; 0.9850 0.1620 0.4479; 0.1480 0.4141 0.4450; 0.0017 0.0052 0.6948; 0.0019 0.1695 0.9477; 0.1775 0.4085 0.9974; 0.9893 0.5111 0.2295; 0.1641 0.7663 0.2075; 0.9923 0.6388 0.5313; 0.1471 0.9279 0.4451; 0.1617 0.7688 0.7109; 0.0053 0.6504 0.9087; 0.1556 0.9296 0.9447; 0.3382 0.0012 0.2262; 0.4995 0.2432 0.2153; 0.3415 0.1755 0.4693; 0.5177 0.4075 0.4655; 0.3379 0.9888 0.7017; 0.5165 0.2398 0.6985; 0.3158 0.1754 0.9315; 0.4868 0.4223 0.9441; 0.3498 0.4920 0.2234; 0.5053 0.7685 0.1908; 0.3447 0.6807 0.4633; 0.5229 0.9093 0.4494; 0.3237 0.4990 0.6906; 0.5186 0.7555 0.6948; 0.3424 0.6588 0.9689; 0.4973 0.9061 0.9376; 0.6679 0.0007 0.2075; 0.8312 0.2237 0.1968; 0.6701 0.1620 0.4527; 0.8295 0.4070 0.4529; 0.6693 0.0001 0.7001; 0.8315 0.2389 0.6963; 0.6765 0.1705 0.9399; 0.8321 0.3996 0.9733; 0.6480 0.4907 0.2072; 0.8367 0.7713 0.1852; 0.6628 0.6586 0.4491; 0.8359 0.9252 0.4500; 0.6822 0.5149 0.6953; 0.8267 0.7633 0.7242; 0.6568 0.6704 0.9481; 0.8504 0.9354 0.9357"}}, "run_times": ["one phase's search with PET-MAD, and its r²SCAN+rVV10 relaxations in our DFT code, 6 runs (94 atoms): 652 to 3,643 s each on 8 vCPUs (Intel Xeon).", "one route's r²SCAN+rVV10 relaxations and elastic bands in our DFT code, with starts and steps from PET-MAD (94 atoms): 1,386 s on 8 vCPUs (Intel Xeon).", "r²SCAN+rVV10 single points in our DFT code, with a search for lower electronic states and Bader charges (94 atoms): 4,094 s on 8 vCPUs (Intel Xeon).", "the phases, bands and saddle relaxed again in r²SCAN, in our DFT code, with steps from PET-MAD (94 atoms): 1,293 s on 8 vCPUs (Intel Xeon).", "r²SCAN single points in our DFT code, with a search for lower electronic states (94 atoms): 563 s on 8 vCPUs (Intel Xeon).", "the phases, bands and saddle relaxed again in PBEsol, in our DFT code, with steps from PET-MAD (94 atoms): 509 s on 8 vCPUs (AMD EPYC).", "PBEsol single points in our DFT code, with a search for lower electronic states (94 atoms): 1,149 s on 8 vCPUs (Intel Xeon).", "the phases, bands and saddle relaxed again in LDA, in our DFT code, with steps from PET-MAD (94 atoms): 494 s on 8 vCPUs (AMD EPYC).", "LDA single points in our DFT code, with a search for lower electronic states (94 atoms): 219 s on 8 vCPUs (AMD EPYC).", "HSE06 single points in our DFT code, with a search for lower electronic states (94 atoms): 4,326 s on 16 vCPUs (Intel Xeon)."]}